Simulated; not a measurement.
{"formula": "Ba2CoRuO6", "space_group": "C2/m", "property": "dielectric response", "method": {"name": "r²SCAN+U (U = 2.3 eV on Co) finite displacements for the vibrations and the Born charges, by forces and Berry phases, and HSE06 perturbation theory for the electronic permittivity, at 0 K, in its magnetic order", "program": "dft", "known_error": "In our tests of this method on magnetic insulators in which HSE06 gave a value, most of them with a U, the electronic permittivity was typically 5% from the measured one (12 crystals, whose mean errors reached 10%), and the static one typically 7% (15, many measured at room temperature, whose mean errors reached 21%), but no tested crystal had a moment on a 4d or 5d metal."}, "notes": ["Perturbation theory here doesn't take r²SCAN with spin, so the electronic permittivity is HSE06's, on the same structure.", "The indices and the reflectance, at normal incidence, hold well below the gap and above the vibrations, and the polarisability is by Clausius and Mossotti's relation. A single permittivity is a mean over directions, and the single index and the reflectance follow from the mean electronic permittivity. The principal indices are listed lowest first, and the birefringence is their spread.", "Tensors have x along a and y in the plane of a and b, and a Born tensor is that of the atom at its site's listed position, with a row for each direction of the field. An element's sites are numbered in the structure's order.", "The listed frequencies are harmonic, at Γ and transverse, with each degenerate set given once. Stability away from Γ wasn't calculated.", "The remaining notes are on the crystal's structure and ground state.", "r²SCAN+U can choose the wrong magnetic order, or give one to a crystal that really has none.", "With a U, an order of the d orbitals can distort a crystal far more than it really does."], "caution": "Some of these results are doubtful; see the notes after them.", "structure": {"cell": {"a": 9.806, "b": 5.789, "c": 10.046, "beta": 110.58}, "sites": [["Ba", "4i", 0.1262, 0, 0.3892], ["Ba", "4i", 0.2915, 0, 0.8604], ["Co", "2a", 0, 0, 0], ["Co", "2d", 0, 0.5, 0.5], ["Ru", "4i", 0.4041, 0, 0.2301], ["O", "4i", 0.1944, 0, 0.1229], ["O", "4i", 0.3969, 0, 0.6305], ["O", "8j", 0.0536, 0.2588, 0.88], ["O", "8j", 0.1218, 0.2772, 0.6292]], "relaxed_in": "r²SCAN+U (U = 2.3 eV on Co)", "starting_structure": "a guess, made by putting other elements into another crystal's structure, and relaxing or resizing it with learned potentials"}, "values": {"static_permittivity": 23.3, "electronic_permittivity": 5.95, "ionic_permittivity": 17.3, "refractive_index": 2.44, "principal_refractive_indices": [2.259, 2.368, 2.67], "birefringence": 0.41, "reflectance_below_the_gap": 0.175, "electronic_polarisability_Å3_per_formula_unit": 19.8, "static_permittivity_tensor": [[21.0, 0, 0.6], [0, 19.1, 0], [0.6, 0, 29.7]], "electronic_permittivity_tensor": [[5.98, 0, 0.65], [0, 5.1, 0], [0.65, 0, 6.76]], "born_charges_e": [{"site": "Ba1", "mean": 3.1, "tensor": [[3.08, 0, 0.64], [0, 3.15, 0], [-0.1, 0, 3.06]]}, {"site": "Ba2", "mean": 2.77, "tensor": [[3.03, 0, -0.57], [0, 2.89, 0], [0.14, 0, 2.4]]}, {"site": "Co1", "mean": 5.31, "tensor": [[6.98, 0, 1.48], [0, 4.15, 0], [1.48, 0, 4.8]]}, {"site": "Co2", "mean": 1.54, "tensor": [[0.65, 0, 0.63], [0, 0.77, 0], [-0.28, 0, 3.21]]}, {"site": "Ru", "mean": 5.55, "tensor": [[4.44, 0, -0.12], [0, 4.75, 0], [-0.33, 0, 7.47]]}, {"site": "O1", "mean": -2.86, "tensor": [[-4.02, 0, -1.6], [0, -1.7, 0], [-1.51, 0, -2.84]]}, {"site": "O2", "mean": -2.43, "tensor": [[-2.69, 0, -1.13], [0, -1.23, 0], [-0.38, 0, -3.36]]}, {"site": "O3", "mean": -2.48, "tensor": [[-2.26, -1.15, 1.07], [-0.81, -2.93, 1.01], [0.63, 0.96, -2.23]]}, {"site": "O4", "mean": -2.31, "tensor": [[-1.56, 0.48, -0.2], [0.53, -2.23, -0.44], [0.15, -0.16, -3.14]]}], "infrared_active_frequencies_cm-1": [84, 86, 94, 108, 135, 136, 156, 161, 197, 215, 228, 267, 285, 296, 296, 318, 320, 334, 364, 407, 409, 444, 451, 497, 552, 553, 595, 598, 603, 673], "permittivity_that_each_adds": [3.17, 0.04, 0.02, 0.77, 2.05, 2.56, 0.08, 0.34, 1.49, 0.9, 0.0, 0.54, 0.02, 0.06, 0.11, 0.34, 0.8, 1.38, 0.04, 0.03, 0.02, 0.0, 0.0, 0.99, 0.3, 0.49, 0.34, 0.29, 0.09, 0.04], "other_optical_frequencies_cm-1": [73, 82, 87, 99, 111, 118, 137, 138, 141, 211, 217, 228, 237, 351, 358, 365, 371, 376, 442, 450, 497, 500, 538, 558, 568, 640, 711], "highest_polar_longitudinal_frequency_cm-1": 715}, "ground_state": {"method": "r²SCAN+U", "program": "dft", "energy_above_hull_meV_per_atom": 0, "magnetic_order": "antiferromagnetic", "kind_of_order_is_decided_in_this_method": false}, "notes_on_the_results": {"notes": ["Of the 17.3 that the ions add to the mean permittivity, 3.17 comes from the vibration at 84 cm⁻¹ (kinetic energy 75% Ba, 11% O and 10% Ru), 2.56 from that at 136 cm⁻¹ (45% Ba, 25% O, 16% Ru and 14% Co) and 2.05 from that at 135 cm⁻¹ (50% Ba, 21% O and 19% Ru). The polar vibrations' mean frequency, weighted by what each adds and taken over inverse squares, is 140 cm⁻¹.", "The lowest optical vibration's kinetic energy is 59% Ba, 24% O and 17% Ru, and the highest one's 97% O.", "Where the gap without exact exchange is narrow or closed, as it is here, HSE06's electronic permittivity can be far off.", "The structure's symmetry forbids piezoelectricity.", "For comparison, the crystal was relaxed again and calculated wholly in PBEsol, with a U of 3.32 eV on Co and 3.5 eV on Ru. Its volume there is 2.3% smaller. Its gap on the k-mesh is then 0.77 eV. That gives a mean electronic permittivity of 8.45 and a static one of 27.6, with the lowest vibration at 67 cm⁻¹. That relaxation, and any run in PBEsol with phonons or Berry phases, count in this record's times, but not in its values.", "The remaining notes are on the crystal's structure and ground state.", "The crystal's relaxation began in space group R-3m with 20 atoms in the primitive cell, and didn't keep that symmetry.", "The magnetic order is undecided, since the states that were compared may fill their orbitals differently.", "Against the structure on which the magnetic orders were first compared, the lowest one's relaxation strains the crystal by up to 2.3% and shifts atoms by up to 0.18 Å.", "The crystal has moments on Ru, which has no U, and in our tests on such compounds the gap in r²SCAN+U was typically a third of HSE06's.", "The ground state leaves out spin–orbit coupling, which is strong on Ru, and can change or remove the moments, and with them the order and any gap."]}, "run_times": {"this_property": ["r²SCAN+U finite-difference Γ-point phonons with their ground state (40 atoms, 48 k-points, spin-polarised): 33 min on 16 vCPUs (AMD EPYC).", "r²SCAN+U single point with Berry-phase polarisation, 37 runs (40 atoms, 112 k-points, spin-polarised): 51 s to 3.8 min each on 16 vCPUs (AMD EPYC), summing to 88 min.", "HSE06 single point (40 atoms, 16 k-points, spin-polarised): 28 min on 16 vCPUs (AMD EPYC).", "HSE06 DFPT permittivity and Born charges with their ground state (40 atoms, 16 k-points, further k-points of its own for the field's response, spin-polarised): 13 min on 32 vCPUs (AMD EPYC).", "PBEsol+U single point, 2 runs (40 atoms, 16 k-points, spin-polarised): 34 to 37 s each on 4 vCPUs (AMD EPYC).", "PBEsol+U single point, 2 runs (40 atoms, spin-polarised): 34 s (96 k-points) and 49 s (80 k-points) on 16 vCPUs (AMD EPYC).", "PBEsol+U search for the lowest filling of the orbitals (40 atoms, 9 k-points, spin-polarised, light settings): 67 s on 4 vCPUs (AMD EPYC).", "PBEsol+U relaxation (40 atoms, 36 k-points, spin-polarised, 7 steps): 33 s on 16 vCPUs (AMD EPYC).", "PBEsol+U single point with band energies, 2 runs (40 atoms, 80 k-points, spin-polarised): 57 s (bands at 40 k-points) and 89 s (bands at 109 k-points) on 16 vCPUs (AMD EPYC).", "PBEsol+U DFPT Γ-point phonons, permittivity and Born charges with their ground state (40 atoms, 80 k-points, further k-points of its own for the field's response, spin-polarised): 21 min on 16 vCPUs (AMD EPYC).", "Together these used 54 vCPU-hours."]}}